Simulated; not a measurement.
{"formula": "TaPo2Cl6", "space_group": "P-1", "property": "Bader charges", "method": {"name": "r²SCAN+rVV10, with Bader's analysis of the density", "program": "our DFT code", "known_error": "In our tests on over 100 crystals, our DFT code's and VASP's mean charges of an element differed by 0.01 e in the median, and by about 0.3 e at most, in perchlorates, where our DFT code's match a calculation with all the electrons."}, "notes": ["Sites are numbered by element in the order of the structure's list, and are given only where an element's atoms differ by 0.05 e or more.", "A Bader charge is not an oxidation state: in a salt it's usually smaller, and in an alloy it also counts how the atoms share the space.", "Our own script averages the atoms' charges, and gives any maximum of the density on a bond between two like atoms of a non-metal or metalloid to those atoms.", "The values leave out spin–orbit coupling.", "The remaining notes are on the crystal's structure and ground state.", "Nearly all the compounds of Po from which the hull is built are copies of like elements' compounds, so a missing competing phase is likelier than usual.", "The ground state's two gaps alone don't show whether spin–orbit coupling has inverted the bands.", "Without spin–orbit coupling, the gap in r²SCAN+rVV10 of a compound of Pb, Bi or Po can be far wider than the real one, as it is in PbTe and Bi₂Te₃."], "caution": "The crystal's structure or ground state is in some doubt; see the notes after the results.", "values": {"mean_charges_e": {"Ta": 2.6, "Po": 0.43, "Cl": -0.58}, "charges_of_unlike_sites_e": {"Po1": 0.38, "Po2": 0.48, "Cl1": -0.61, "Cl2": -0.58, "Cl3": -0.54, "Cl4": -0.62, "Cl5": -0.58, "Cl6": -0.53}, "mean_basin_volumes_Å3": {"Ta": 10.8, "Po": 36.5, "Cl": 29.2}}, "structure": {"cell": {"a": 6.299, "b": 7.734, "c": 11.196, "alpha": 78.3, "beta": 76.75, "gamma": 92.22}, "sites": [["Ta", "2i", 0.2092, 0.1705, 0.1867], ["Po", "2i", 0.2391, 0.652, 0.5009], ["Po", "2i", 0.3849, 0.4016, 0.6863], ["Cl", "2i", 0.0914, 0.4574, 0.2055], ["Cl", "2i", 0.1536, 0.9519, 0.7176], ["Cl", "2i", 0.13, 0.2061, -0.0093], ["Cl", "2i", 0.2699, 0.1349, 0.3926], ["Cl", "2i", 0.3208, 0.885, 0.1776], ["Cl", "2i", 0.4388, 0.6958, 0.9017]], "relaxed_in": "r²SCAN+rVV10", "starting_structure": "a guess, made by putting other elements into another crystal's structure, with its cell estimated from like compounds, by learned potentials and a fit to DFT's volumes"}, "ground_state": {"method": "r²SCAN+rVV10", "program": "our DFT code", "energy_above_hull_meV_per_atom": 2, "magnetic_order": "none"}, "notes_on_the_results": {"notes": ["The remaining notes are on the crystal's structure and ground state.", "The crystal's relaxation moved far from the starting structure."]}, "run_times": {"this_property": ["Our DFT code, r²SCAN+rVV10 single point with Bader charges (18 atoms, 84 k-points): 32 s on 16 vCPUs (Intel Xeon)."]}}